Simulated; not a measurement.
{"material": "amorphous SiO₂/largely crystalline HfO₂ with an oxide layer of 50% Ca and 50% La, at 3.6×10¹⁴ cations/cm²", "family": "thinner and thicker dipole layers between amorphous silica and largely crystalline hafnia", "design": {"dopant": "Ca", "codopant": "La", "share": 50, "cations": 4}, "added_cations_1e14_per_cm2": {"Ca": 1.81, "La": 1.81}, "method": "Learned potentials made this structure. NEP89 quenched the two films, and PET-MAD relaxed them, and then, with every mass set to 25 u, melted the middle of the stack at 5000 K, held it at 3200 K for 4.5 ps, cooled it to 1400 K in 9 ps and then to 100 K, and relaxed it. r²SCAN at 500 eV (PAW, Γ point, dipole correction) then relaxed it for up to 12 steps, towards 0.12 eV/Å. Atoms tagged 0 stayed where the potentials put them, and those tagged 2 moved as one body. The undoped stacks' and crystalline oxides' values were calculated beforehand in the DFT code, with the same PAW files. A threshold shift is the vacuum step of a blank, which is the same stack with a layer of HfO₂, less this stack's. The blank's layer has as many cations as this one. What HSE06 adds to the blank is taken from a blank with eight. No cell was tested for whether bonds still join the silica to the hafnia.", "check_against_measurements": "At this dose the method failed its check. With La, Al and Y, mean shifts from the blank were 0.165 V off, where predicting no shift gives 0.166, though the three came out in the measured order. From the stack with no layer, which wasn't the check's zero, they were 0.05 V off. The measured values were interpolated or scaled from other doses, and the other elements and quantities are unchecked at this one. No measured shift was compared for Ca. Measured with La alone, in other stacks: −55 mV for each 10¹⁴/cm² (Suarez-Segovia et al., IEEE Electron Device Letters), and −0.35 V from a cap of unknown dose (Sato et al., VLSI Symposium 2008).", "limits": "There is no silicon channel, gate metal or fixed charge, and the layer was put at the interface by hand. The potentials have no explicit long-range electrostatics. PET-MAD's energies favour large dipoles more than r²SCAN's do, so it probably exaggerates differences between layers. The slab's free faces can set its gap. The melt's height is fixed by an assumed volume for each oxide, which the added thickness mostly repeats.", "note": "This is one small glass. Its step scatters from glass to glass by 0.6 to 1.2 V, depending on the layer, so only the mean of many is a prediction. A state's shares are as the DFT code divides it among the atoms, and another division would give other shares.", "zero_of_the_shifts": "The blank only adds HfO₂ to HfO₂, which should shift nothing, yet its vacuum step lies 0.21 ± 0.05 V from that of the stack with no layer, for an unknown cause. So the zero of these shifts is unsure by about that much, and those from the blank were mostly more negative than the measured ones.", "threshold_shift_of_all_cells_V": {"mean": -0.35, "standard_error": 0.078, "cells": 127, "mean_from_the_stack_with_no_layer": -0.136}, "r2SCAN": {"vacuum_step_hafnia_less_silica_eV": -0.917, "slab_gap_eV": 4.515, "highest_filled_state_shares": {"Si": 0.01, "O": 0.95, "Hf": 0.03, "Ca": 0.0, "La": 0.01}, "lowest_empty_state_shares": {"Si": 0.0, "O": 0.43, "Hf": 0.51, "Ca": 0.0, "La": 0.06}, "threshold_shift_V": -0.796, "largest_force_left_eV_per_angstrom": 0.098, "dopants": {"Ca": {"effective_coordination_number": 5.67, "oxygen_bond_angstrom": 2.4, "share_of_its_oxygens_on_Si": 0.46, "share_of_its_oxygens_on_Hf": 0.77}, "La": {"effective_coordination_number": 3.91, "oxygen_bond_angstrom": 2.323, "share_of_its_oxygens_on_Si": 0.33, "share_of_its_oxygens_on_Hf": 0.67}}, "Si_O_Si_bridges": 44, "oxygens_on_one_Si": 8, "O_O_bonds": 0}, "structure_from_the_learned_potentials": {"cell_angstrom": [10.5, 10.5, 28.0], "elements": "Si O Si O O O O Si Si Si O Si Si O O O O O Si O O O Si Si O O Si O O Si Si O Si O O O O O Si O O Si O O O O O Si Si O O O O Si Si O O O O O O Si Si O O O O Si O Si O O O Hf Hf O Hf Hf O Hf Hf O O O O O O O O O Hf Hf Hf O O O O O O O Hf Hf Hf Hf O O O O Hf O O O Hf O O Hf O O O O O Hf O O O O O Hf O O O O Hf O Hf Hf Hf Hf O O O O O Hf O Ca O La O Ca La O O", "tags": "111110010000110110011101010101100001001110000101001011000001110010111011222111211211211111222111121211121212111112122212112122121112111112111221111111111", "positions_angstrom": [[6.396, 7.05, 9.684], [10.17, 8.136, 10.852], [1.77, 2.624, 10.571], [4.59, 1.629, 13.1], [7.286, 0.414, 10.039], [4.228, 0.771, 6.155], [3.615, 0.023, 8.51], [10.394, 6.617, 10.312], [8.544, 1.323, 6.271], [1.654, 8.799, 6.775], [7.317, 7.693, 6.252], [6.32, 3.353, 6.307], [7.799, 4.92, 10.942], [7.487, 3.72, 9.895], [10.498, 6.438, 8.696], [6.603, 6.027, 10.935], [9.186, 5.64, 10.672], [3.289, 8.769, 6.606], [4.272, 9.977, 7.125], [6.934, 8.446, 10.162], [1.624, 1.607, 13.836], [3.548, 5.844, 10.806], [1.027, 1.058, 5.986], [6.03, 3.228, 9.33], [3.034, 5.487, 8.172], [5.343, 2.345, 10.521], [7.544, 6.204, 6.895], [1.115, 6.105, 11.246], [8.376, 9.32, 8.135], [4.593, 2.712, 11.94], [6.695, 4.344, 13.507], [3.107, 3.1, 7.281], [0.102, 6.146, 7.117], [7.594, 2.522, 5.722], [7.888, 10.376, 5.855], [7.125, 3.394, 14.74], [9.104, 5.886, 6.588], [1.35, 9.315, 8.317], [0.273, 1.488, 12.93], [9.838, 0.066, 9.996], [0.538, 2.564, 11.669], [2.081, 4.222, 7.816], [1.308, 1.248, 7.592], [0.946, 4.78, 6.809], [2.177, 1.953, 5.208], [3.043, 3.101, 11.486], [8.712, 1.345, 7.916], [6.917, 9.734, 11.149], [7.343, 9.203, 6.855], [6.665, 4.953, 6.315], [5.331, 4.008, 12.671], [1.139, 9.95, 5.728], [5.636, 9.825, 12.031], [4.099, 5.754, 9.323], [8.544, 0.18, 9.039], [5.803, 9.532, 7.247], [6.145, 2.661, 7.786], [0.892, 7.412, 6.467], [7.179, 6.339, 8.474], [7.914, 4.402, 12.469], [1.53, 3.602, 9.28], [9.81, 9.633, 11.324], [2.012, 0.276, 8.703], [4.918, 3.121, 5.47], [2.853, 6.146, 13.2], [10.025, 1.533, 5.626], [1.949, 1.057, 10.118], [2.568, 6.758, 11.718], [5.103, 4.522, 9.189], [3.613, 2.255, 5.981], [4.884, 7.155, 9.12], [8.336, 9.575, 12.027], [1.828, 9.442, 20.943], [8.834, 7.77, 22.073], [0.094, 5.334, 20.465], [10.358, 6.01, 18.468], [8.862, 2.4, 19.828], [8.828, 2.166, 15.646], [8.843, 4.344, 20.97], [3.435, 4.47, 17.215], [5.233, 7.632, 18.245], [7.084, 6.525, 22.201], [7.122, 3.382, 19.445], [7.128, 0.833, 19.657], [5.332, 1.378, 21.647], [5.393, 9.433, 17.128], [0.003, 8.592, 18.89], [5.226, 6.562, 16.52], [0.816, 8.396, 16.52], [5.373, 1.382, 17.933], [3.575, 0.043, 21.48], [7.076, 0.042, 21.492], [5.331, 7.779, 22.066], [3.348, 8.599, 18.308], [3.661, 3.485, 19.386], [4.123, 8.248, 14.494], [0.031, 6.077, 14.71], [3.586, 8.965, 22.783], [7.273, 0.932, 15.854], [8.834, 1.374, 21.663], [10.362, 10.347, 17.835], [1.632, 1.705, 15.925], [3.787, 0.076, 17.661], [3.594, 5.337, 20.463], [3.663, 6.023, 18.568], [1.833, 1.378, 21.645], [7.042, 5.982, 18.438], [1.823, 6.872, 20.266], [4.366, 6.37, 14.59], [3.497, 0.917, 19.615], [10.363, 0.684, 15.876], [8.725, 9.294, 17.046], [1.858, 2.475, 19.823], [5.344, 4.351, 20.96], [8.608, 3.986, 16.722], [0.073, 0.04, 21.49], [5.324, 6.871, 20.261], [3.584, 6.523, 22.204], [6.341, 5.718, 14.354], [0.08, 8.96, 22.792], [3.499, 0.846, 15.782], [7.054, 0.035, 17.694], [7.073, 8.963, 22.792], [1.753, 0.379, 17.564], [1.843, 4.348, 20.962], [0.084, 6.52, 22.21], [0.099, 3.419, 19.41], [7.099, 5.335, 20.463], [8.658, 6.65, 16.461], [8.878, 1.413, 17.88], [9.429, 1.909, 13.691], [5.333, 9.443, 20.931], [6.894, 5.125, 16.538], [0.389, 3.392, 15.602], [10.337, 5.176, 16.466], [8.72, 7.572, 18.331], [5.394, 2.405, 19.819], [1.83, 7.774, 22.072], [2.217, 2.901, 17.512], [3.448, 4.554, 15.21], [0.148, 0.905, 19.649], [8.837, 6.867, 20.265], [8.828, 9.438, 20.946], [1.645, 7.427, 18.168], [2.681, 8.329, 11.649], [5.347, 2.074, 15.354], [5.414, 3.915, 16.99], [3.613, 9.922, 13.083], [0.266, 10.369, 12.438], [1.453, 4.468, 13.697], [9.801, 8.232, 15.018], [1.796, 5.78, 16.925], [7.017, 8.596, 18.757]]}, "structure_after_r2SCAN": {"cell_angstrom": [10.5, 10.5, 28.0], "elements": "Si O Si O O O O Si Si Si O Si Si O O O O O Si O O O Si Si O O Si O O Si Si O Si O O O O O Si O O Si O O O O O Si Si O O O O Si Si O O O O O O Si Si O O O O Si O Si O O O Hf Hf O Hf Hf O Hf Hf O O O O O O O O O Hf Hf Hf O O O O O O O Hf Hf Hf Hf O O O O Hf O O O Hf O O Hf O O O O O Hf O O O O O Hf O O O O Hf O Hf Hf Hf Hf O O O O O Hf O Ca O La O Ca La O O", "tags": "111110010000110110011101010101100001001110000101001011000001110010111011222111211211211111222111121211121212111112122212112122121112111112111221111111111", "positions_angstrom": [[6.393, 7.026, 9.692], [10.048, 7.99, 10.892], [1.634, 2.604, 10.522], [4.356, 1.529, 12.98], [7.281, 0.416, 10.032], [4.228, 0.771, 6.155], [3.615, 0.023, 8.51], [10.312, 6.503, 10.295], [8.544, 1.323, 6.271], [1.654, 8.799, 6.775], [7.317, 7.693, 6.252], [6.32, 3.353, 6.307], [7.732, 4.823, 10.942], [7.374, 3.603, 9.944], [10.498, 6.438, 8.696], [6.601, 5.997, 10.942], [9.132, 5.475, 10.593], [3.289, 8.769, 6.606], [4.272, 9.977, 7.125], [6.933, 8.428, 10.142], [1.429, 1.59, 13.699], [3.518, 5.824, 10.827], [1.027, 1.058, 5.986], [5.93, 3.173, 9.326], [3.034, 5.487, 8.172], [5.126, 2.252, 10.407], [7.544, 6.204, 6.895], [1.031, 5.94, 11.179], [8.376, 9.32, 8.135], [4.403, 2.624, 11.84], [6.576, 4.056, 13.409], [3.107, 3.1, 7.281], [0.102, 6.146, 7.117], [7.594, 2.522, 5.722], [7.888, 10.376, 5.855], [6.872, 2.964, 14.543], [9.104, 5.886, 6.588], [1.35, 9.315, 8.317], [0.103, 1.37, 12.786], [9.83, -0.034, 9.978], [0.352, 2.485, 11.548], [2.081, 4.222, 7.816], [1.308, 1.248, 7.592], [0.946, 4.78, 6.809], [2.177, 1.953, 5.208], [2.868, 3.124, 11.461], [8.712, 1.345, 7.916], [6.899, 9.72, 11.12], [7.343, 9.203, 6.855], [6.665, 4.953, 6.315], [5.222, 3.902, 12.507], [1.139, 9.95, 5.728], [5.601, 9.812, 11.97], [4.08, 5.749, 9.345], [8.544, 0.18, 9.039], [5.803, 9.532, 7.247], [6.145, 2.661, 7.786], [0.892, 7.412, 6.467], [7.179, 6.339, 8.474], [7.846, 4.282, 12.46], [1.458, 3.587, 9.233], [9.762, 9.518, 11.296], [2.012, 0.276, 8.703], [4.918, 3.121, 5.47], [2.619, 5.973, 13.194], [10.025, 1.533, 5.626], [1.918, 1.046, 10.11], [2.428, 6.62, 11.722], [5.077, 4.517, 9.199], [3.613, 2.255, 5.981], [4.874, 7.143, 9.153], [8.294, 9.532, 12.01], [1.506, 8.961, 20.751], [8.512, 7.29, 21.881], [-0.228, 4.853, 20.273], [10.07, 5.56, 18.286], [8.544, 1.92, 19.635], [8.552, 1.757, 15.464], [8.521, 3.863, 20.778], [3.183, 4.105, 16.974], [4.907, 7.215, 18.101], [6.762, 6.044, 22.009], [6.802, 2.915, 19.253], [6.805, 0.37, 19.461], [5.01, 0.897, 21.455], [5.081, 8.987, 16.959], [-0.316, 8.15, 18.704], [4.879, 6.144, 16.382], [0.53, 8.021, 16.369], [5.051, 0.947, 17.713], [3.253, -0.438, 21.288], [6.754, -0.439, 21.3], [5.009, 7.298, 21.875], [3.022, 8.174, 18.132], [3.33, 3.01, 19.221], [4.289, 7.925, 14.192], [-0.26, 5.662, 14.554], [3.264, 8.484, 22.591], [6.978, 0.526, 15.667], [8.512, 0.893, 21.471], [10.074, 9.895, 17.616], [1.346, 1.313, 15.744], [3.473, -0.36, 17.455], [3.272, 4.856, 20.271], [3.33, 5.596, 18.394], [1.511, 0.897, 21.453], [6.735, 5.555, 18.279], [1.501, 6.391, 20.074], [4.277, 6.056, 14.418], [3.199, 0.447, 19.429], [10.086, 0.266, 15.653], [8.411, 8.855, 16.848], [1.544, 1.99, 19.654], [5.022, 3.87, 20.768], [8.298, 3.546, 16.584], [-0.249, -0.441, 21.298], [5.003, 6.39, 20.069], [3.262, 6.042, 22.012], [6.253, 5.383, 14.331], [-0.242, 8.479, 22.6], [3.2, 0.351, 15.533], [6.748, -0.398, 17.485], [6.752, 8.482, 22.6], [1.449, 0.01, 17.409], [1.521, 3.867, 20.77], [-0.238, 6.039, 22.018], [-0.206, 2.939, 19.202], [6.777, 4.854, 20.271], [8.362, 6.206, 16.316], [8.579, 0.955, 17.686], [9.208, 1.665, 13.504], [5.011, 8.962, 20.739], [6.643, 4.701, 16.423], [0.062, 2.968, 15.537], [10.027, 4.756, 16.305], [8.407, 7.147, 18.165], [5.068, 1.938, 19.63], [1.508, 7.293, 21.88], [2.051, 2.489, 17.231], [3.281, 4.19, 14.99], [-0.182, 0.421, 19.465], [8.515, 6.386, 20.073], [8.506, 8.957, 20.754], [1.336, 6.98, 17.987], [2.464, 8.197, 11.667], [5.055, 1.73, 15.249], [5.15, 3.5, 16.841], [3.578, 9.721, 13.014], [0.253, 10.261, 12.349], [1.346, 4.168, 13.623], [9.482, 7.798, 14.827], [1.499, 5.369, 16.697], [6.711, 8.161, 18.583]]}, "run_times": ["melt and quench of 2 cells with the learned potential PET-MAD, 64 runs (153 atoms): 2,078 to 5,791 s each on 4 vCPUs (AMD EPYC, Intel Xeon).", "r²SCAN relaxation, 127 runs (153 atoms): 92 to 796 s each on 16 vCPUs (AMD EPYC, Intel Xeon).", "HSE06 single point, 4 runs (153 atoms): 467 to 1,190 s each on 16 vCPUs (AMD EPYC, Intel Xeon)."]}